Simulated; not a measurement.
{"material": "amorphous SiO₂/largely crystalline HfO₂ with an oxide layer of 75% Po and 25% Ga", "family": "dipole layers between amorphous silica and largely crystalline hafnia", "design": {"dopant": "Po", "codopant": "Ga", "share": 25}, "added_cations_1e14_per_cm2": {"Ga": 1.81, "Po": 5.44}, "method": "Learned potentials made this structure. NEP89 quenched the two films, and PET-MAD relaxed them, and then, with every mass set to 25 u, melted the middle of the stack at 5000 K, held it at 3200 K for 4.5 ps, cooled it to 1400 K in 9 ps and then to 100 K, and relaxed it. r²SCAN at 500 eV (PAW, Γ point, dipole correction) then relaxed it for up to 12 steps, towards 0.12 eV/Å. Atoms tagged 0 stayed where the potentials put them, and those tagged 2 moved as one body. The undoped stacks' and crystalline oxides' values were calculated beforehand in the DFT code, with the same PAW files. A threshold shift is the vacuum step of a blank, which is the same stack with a layer of HfO₂, less this stack's.", "check_against_measurements": "This method missed its check: for six elements, differences between mean shifts were 0.32 V off, where 0.25 was allowed and predicting no change gives 0.44. That supports a large change's direction, and not its size. The other quantities are unchecked. No measured shift was compared for Ga. No measured shift was compared for Po.", "limits": "There is no silicon channel, gate metal or fixed charge, and the layer was put at the interface by hand. The potentials have no explicit long-range electrostatics. PET-MAD's energies favour large dipoles more than r²SCAN's do, so it probably exaggerates differences between layers. The slab's free faces can set its gap. The melt's height is fixed by an assumed volume for each oxide, which the added thickness mostly repeats.", "note": "This is one small glass. Its step scatters from glass to glass by 0.6 to 1.2 V, depending on the layer, so only the mean of many is a prediction. A state's shares are as the DFT code divides it among the atoms, and another division would give other shares.", "zero_of_the_shifts": "The blank only adds HfO₂ to HfO₂, which should shift nothing, yet its vacuum step lies 0.26 ± 0.05 V from that of the stack with no layer, for an unknown cause. So the zero of these shifts is unsure by about that much, and those from the blank were mostly more negative than the measured ones.", "threshold_shift_of_all_cells_V": {"mean": -0.705, "standard_error": 0.066, "cells": 123, "mean_from_the_stack_with_no_layer": -0.446}, "r2SCAN": {"vacuum_step_hafnia_less_silica_eV": -0.742, "slab_gap_eV": 2.788, "highest_filled_state_shares": {"O": 0.95, "Si": 0.0, "Hf": 0.05, "Ga": 0.0, "Po": 0.0}, "lowest_empty_state_shares": {"O": 0.49, "Si": 0.02, "Hf": 0.03, "Ga": 0.0, "Po": 0.45}, "threshold_shift_V": -0.256, "largest_force_left_eV_per_angstrom": 0.113, "dopants": {"Ga": {"effective_coordination_number": 3.97, "oxygen_bond_angstrom": 1.848, "share_of_its_oxygens_on_Si": 0.38, "share_of_its_oxygens_on_Hf": 0.5}, "Po": {"effective_coordination_number": 3.78, "oxygen_bond_angstrom": 2.103, "share_of_its_oxygens_on_Si": 0.29, "share_of_its_oxygens_on_Hf": 0.76}}, "Si_O_Si_bridges": 41, "oxygens_on_one_Si": 14, "O_O_bonds": 0}, "structure_from_the_learned_potentials": {"cell_angstrom": [10.5, 10.5, 29.0], "elements": "O O Si Si Si Si O Si O O O Si O O O O O O O O Si Si Si Si O O O O O O O Si O O O O O O Si O Si O O O Si Si Si Si O O Si Si Si O O O Si O O O O O O Si Si Si O O O O O O Hf O O O Hf O Hf O O Hf Hf O Hf O O O O Hf O Hf Hf O O O O O O O O O O O O O O O O Hf O O Hf Hf O Hf O O O O Hf Hf Hf O Hf Hf Hf Hf O O O O O O Hf O O O O Hf Hf O O Hf Ga O Po O O Po Po O O Ga O O O O Po O O O Po O Po O O", "tags": "01000011111001110101001001000010001001101101101111101111101100010011000011211122222122212221112211222121211111121222211212121221121122211211212111111111111111111111111", "positions_angstrom": [[1.488, 1.186, 6.815], [3.836, 1.33, 10.129], [5.208, 3.607, 6.159], [2.001, 6.512, 8.38], [0.108, 1.765, 7.509], [2.524, 10.424, 6.589], [8.759, 2.456, 10.723], [5.559, 10.458, 13.474], [2.381, 1.419, 15.732], [0.887, 8.956, 11.596], [2.683, 2.673, 12.286], [10.142, 4.735, 7.809], [2.964, 9.984, 8.108], [9.804, 8.111, 9.606], [4.851, 9.476, 9.928], [4.804, 9.737, 14.709], [0.076, 7.246, 5.015], [10.302, 6.657, 11.662], [6.92, 10.474, 6.028], [6.139, 9.402, 12.393], [5.449, 0.636, 6.361], [6.545, 5.991, 6.301], [4.64, 5.782, 11.595], [3.738, 6.014, 6.024], [5.057, 3.62, 7.775], [6.758, 3.776, 9.617], [7.717, 6.801, 5.545], [5.443, 2.107, 5.682], [2.614, 6.814, 5.191], [1.752, 9.341, 5.657], [1.83, 7.186, 9.859], [5.653, 4.68, 8.839], [9.348, 0.839, 7.0], [1.266, 7.563, 7.384], [7.24, 8.294, 10.407], [9.539, 5.99, 6.989], [3.376, 6.123, 7.609], [8.935, 5.634, 13.753], [9.813, 1.273, 10.453], [9.103, 8.836, 6.13], [9.613, 5.347, 12.3], [0.181, 1.62, 9.118], [10.342, 3.314, 7.029], [1.157, 10.086, 13.888], [8.237, 3.878, 10.188], [9.23, 7.217, 5.945], [3.974, 1.897, 11.712], [9.731, 6.477, 17.377], [4.72, 5.226, 10.041], [9.176, 4.454, 9.035], [0.221, 10.116, 12.563], [4.172, 0.146, 8.986], [5.764, 8.666, 10.991], [8.309, 4.896, 11.434], [10.023, 1.609, 14.833], [4.904, 7.377, 11.43], [0.48, 7.698, 10.653], [7.96, 9.428, 8.225], [4.311, 0.64, 12.696], [8.909, 10.445, 10.332], [6.523, 4.466, 5.733], [3.907, 4.44, 5.596], [3.986, 0.092, 5.842], [8.474, 9.046, 9.68], [1.427, 7.761, 5.767], [8.323, 10.082, 6.798], [5.769, 5.381, 12.745], [3.173, 5.527, 12.188], [5.176, 6.732, 5.834], [1.083, 5.178, 8.42], [6.45, 5.825, 7.951], [5.37, 0.556, 7.981], [0.822, 0.289, 15.985], [3.953, 7.3, 15.439], [7.565, 4.263, 22.162], [9.073, 5.317, 20.385], [4.199, 6.782, 19.73], [9.104, 7.262, 18.642], [7.566, 8.044, 23.541], [0.57, 6.797, 21.96], [4.065, 4.269, 22.172], [5.816, 5.38, 22.446], [4.063, 8.047, 23.547], [6.823, 0.892, 13.98], [5.816, 0.135, 22.454], [0.565, 4.268, 22.172], [9.315, 1.498, 23.934], [8.187, 3.274, 16.094], [2.314, 1.503, 23.941], [4.065, 2.799, 23.565], [5.815, 1.5, 23.932], [2.165, 8.372, 17.881], [7.391, 6.453, 19.697], [9.717, 2.725, 19.695], [2.315, 9.195, 23.978], [2.315, 3.947, 23.985], [4.597, 4.036, 17.867], [1.664, 6.602, 14.35], [9.312, 3.943, 23.983], [0.568, 9.522, 22.162], [4.058, 1.55, 21.978], [3.323, 6.636, 17.848], [2.314, 6.753, 23.925], [1.819, 2.802, 19.75], [7.564, 1.545, 21.976], [3.332, 4.312, 14.96], [1.993, 9.001, 15.898], [6.925, 3.043, 18.967], [6.718, 8.45, 16.347], [2.023, 4.283, 13.257], [2.033, 4.0, 17.239], [4.053, 6.798, 21.961], [0.585, 1.08, 19.451], [0.567, 8.045, 23.546], [5.817, 9.191, 23.973], [2.315, 0.141, 22.459], [7.565, 9.518, 22.155], [2.803, 5.232, 20.202], [9.784, 4.843, 17.584], [4.063, 9.522, 22.162], [3.513, 2.827, 16.455], [0.565, 2.798, 23.566], [7.608, 1.464, 19.822], [9.316, 6.748, 23.913], [2.355, 5.66, 16.13], [9.315, 5.379, 22.445], [2.315, 5.385, 22.45], [6.65, 3.93, 17.212], [9.151, 10.003, 15.903], [5.818, 3.945, 23.984], [5.7, 5.425, 20.348], [2.328, 0.319, 20.303], [5.813, 6.751, 23.912], [0.567, 1.55, 21.979], [7.565, 2.796, 23.562], [5.852, 0.399, 20.311], [9.317, 0.295, 20.186], [9.314, 9.188, 23.971], [9.2, 9.86, 13.056], [10.149, 3.221, 16.135], [9.317, 0.135, 22.455], [5.945, 7.866, 19.453], [7.563, 6.792, 21.958], [4.094, 10.358, 19.452], [4.913, 8.708, 16.227], [8.995, 7.011, 16.036], [7.534, 6.854, 14.605], [7.282, 0.555, 18.003], [0.787, 4.403, 15.027], [6.325, 3.582, 13.734], [2.682, 8.324, 14.053], [5.259, 2.884, 12.024], [0.3, 1.001, 11.702], [8.596, 0.495, 14.361], [0.823, 6.867, 17.258], [0.232, 1.753, 17.437], [7.088, 5.667, 17.936], [0.864, 9.934, 18.047], [8.165, 9.325, 17.554], [6.527, 5.276, 15.293], [3.848, 1.578, 18.357], [3.057, 8.459, 19.723], [3.855, 3.337, 19.743], [4.005, 9.46, 17.611], [0.28, 4.43, 19.545], [0.246, 4.238, 12.359], [5.435, 2.93, 15.556]]}, "structure_after_r2SCAN": {"cell_angstrom": [10.5, 10.5, 29.0], "elements": "O O Si Si Si Si O Si O O O Si O O O O O O O O Si Si Si Si O O O O O O O Si O O O O O O Si O Si O O O Si Si Si Si O O Si Si Si O O O Si O O O O O O Si Si Si O O O O O O Hf O O O Hf O Hf O O Hf Hf O Hf O O O O Hf O Hf Hf O O O O O O O O O O O O O O O O Hf O O Hf Hf O Hf O O O O Hf Hf Hf O Hf Hf Hf Hf O O O O O O Hf O O O O Hf Hf O O Hf Ga O Po O O Po Po O O Ga O O O O Po O O O Po O Po O O", "tags": "01000011111001110101001001000010001001101101101111101111101100010011000011211122222122212221112211222121211111121222211212121221121122211211212111111111111111111111111", "positions_angstrom": [[1.488, 1.186, 6.815], [3.82, 1.343, 10.062], [5.208, 3.607, 6.159], [2.001, 6.512, 8.38], [0.108, 1.765, 7.509], [2.524, 10.424, 6.589], [8.715, 2.434, 10.716], [5.576, 10.409, 13.381], [2.438, 1.258, 15.542], [0.936, 8.986, 11.462], [2.713, 2.625, 12.194], [10.142, 4.735, 7.809], [2.964, 9.984, 8.108], [9.804, 8.077, 9.553], [4.866, 9.487, 9.925], [4.775, 9.71, 14.584], [0.076, 7.246, 5.015], [10.298, 6.712, 11.669], [6.92, 10.474, 6.028], [6.193, 9.327, 12.351], [5.449, 0.636, 6.361], [6.545, 5.991, 6.301], [4.646, 5.773, 11.544], [3.738, 6.014, 6.024], [5.057, 3.62, 7.775], [6.74, 3.767, 9.619], [7.717, 6.801, 5.545], [5.443, 2.107, 5.682], [2.614, 6.814, 5.191], [1.752, 9.341, 5.657], [1.843, 7.167, 9.857], [5.653, 4.68, 8.839], [9.348, 0.839, 7.0], [1.266, 7.563, 7.384], [7.248, 8.241, 10.353], [9.539, 5.99, 6.989], [3.376, 6.123, 7.609], [8.995, 5.497, 13.677], [9.792, 1.266, 10.444], [9.103, 8.836, 6.13], [9.654, 5.328, 12.199], [0.166, 1.624, 9.12], [10.342, 3.314, 7.029], [1.205, 9.958, 13.771], [8.227, 3.863, 10.158], [9.23, 7.217, 5.945], [4.001, 1.857, 11.633], [9.8, 6.338, 17.169], [4.686, 5.216, 10.0], [9.164, 4.424, 9.009], [0.236, 10.066, 12.483], [4.172, 0.146, 8.986], [5.784, 8.637, 10.942], [8.318, 4.925, 11.36], [10.057, 1.446, 14.64], [4.904, 7.366, 11.38], [0.484, 7.697, 10.602], [7.96, 9.428, 8.225], [4.346, 0.575, 12.566], [8.914, 10.419, 10.318], [6.523, 4.466, 5.733], [3.907, 4.44, 5.596], [3.986, 0.092, 5.842], [8.484, 9.02, 9.658], [1.427, 7.761, 5.767], [8.323, 10.082, 6.798], [5.792, 5.312, 12.629], [3.18, 5.553, 12.136], [5.176, 6.732, 5.834], [1.083, 5.178, 8.42], [6.45, 5.825, 7.951], [5.37, 0.556, 7.981], [0.884, 0.118, 15.791], [4.1, 7.156, 15.092], [7.697, 4.078, 21.833], [9.23, 5.149, 20.061], [4.339, 6.616, 19.43], [9.22, 7.165, 18.434], [7.698, 7.859, 23.212], [0.702, 6.612, 21.631], [4.197, 4.084, 21.843], [5.948, 5.194, 22.116], [4.195, 7.862, 23.218], [6.86, 0.825, 13.863], [5.948, -0.05, 22.125], [0.697, 4.083, 21.842], [9.447, 1.313, 23.605], [8.189, 3.101, 15.82], [2.446, 1.318, 23.612], [4.197, 2.614, 23.236], [5.947, 1.315, 23.603], [2.201, 8.23, 17.718], [7.537, 6.287, 19.439], [9.812, 2.565, 19.418], [2.447, 9.01, 23.649], [2.447, 3.762, 23.656], [4.662, 3.937, 17.616], [1.675, 6.446, 14.221], [9.444, 3.758, 23.654], [0.7, 9.337, 21.833], [4.19, 1.364, 21.649], [3.437, 6.53, 17.544], [2.446, 6.567, 23.596], [1.946, 2.646, 19.504], [7.696, 1.36, 21.647], [3.388, 4.195, 14.777], [2.071, 8.799, 15.72], [6.959, 2.926, 18.737], [6.767, 8.351, 16.082], [2.022, 4.232, 13.115], [2.098, 3.856, 17.051], [4.185, 6.613, 21.632], [0.682, 0.924, 19.214], [0.699, 7.86, 23.217], [5.949, 9.006, 23.644], [2.447, -0.044, 22.13], [7.697, 9.333, 21.826], [2.92, 5.072, 19.888], [9.858, 4.702, 17.32], [4.195, 9.337, 21.833], [3.566, 2.668, 16.237], [0.697, 2.613, 23.237], [7.739, 1.348, 19.515], [9.448, 6.563, 23.584], [2.443, 5.525, 15.971], [9.447, 5.194, 22.116], [2.447, 5.2, 22.121], [6.697, 3.816, 16.979], [9.21, 9.821, 15.758], [5.95, 3.76, 23.655], [5.823, 5.239, 20.026], [2.44, 0.144, 19.988], [5.945, 6.566, 23.583], [0.699, 1.365, 21.65], [7.697, 2.611, 23.233], [5.996, 0.236, 19.989], [9.416, 0.099, 19.871], [9.446, 9.003, 23.642], [9.23, 9.711, 12.954], [10.155, 3.052, 15.917], [9.449, -0.05, 22.126], [6.082, 7.699, 19.14], [7.695, 6.606, 21.629], [4.22, 10.208, 19.181], [4.947, 8.558, 15.987], [9.065, 6.936, 15.855], [7.606, 6.744, 14.462], [7.416, 0.466, 17.695], [0.818, 4.193, 14.816], [6.39, 3.512, 13.582], [2.712, 8.139, 13.868], [5.304, 2.809, 11.932], [0.269, 0.999, 11.7], [8.606, 0.343, 14.254], [0.906, 6.69, 17.1], [0.291, 1.613, 17.214], [7.264, 5.53, 17.657], [0.919, 9.784, 17.822], [8.18, 9.168, 17.368], [6.577, 5.185, 15.129], [3.99, 1.445, 18.09], [3.18, 8.271, 19.491], [3.982, 3.179, 19.475], [4.07, 9.297, 17.39], [0.431, 4.239, 19.242], [0.292, 4.229, 12.112], [5.469, 2.806, 15.312]]}, "run_times": ["melt and quench of 2 cells with the learned potential PET-MAD, 64 runs (167 atoms): 2,151 to 11,276 s each on 4 vCPUs (AMD EPYC, Intel Xeon).", "r²SCAN relaxation, 127 runs (167 atoms): 520 to 3,984 s each on 16 vCPUs (AMD EPYC, Intel Xeon).", "HSE06 single point, 4 runs (167 atoms): 663 to 1,108 s each on 16 vCPUs (AMD EPYC, Intel Xeon)."]}